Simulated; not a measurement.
{"formula": "Li2(BF4)F", "space_group": "I4_1/amd", "property": "phonon spectrum", "method": {"name": "harmonic phonons by finite displacements in r²SCAN", "program": "The DFT code for the forces and phonopy 4.13 for the interpolation, with our own scripts for the force constants and sums", "known_error": "In our tests of r²SCAN on insulators without moments, the highest optical frequency at Γ, without any longitudinal shift, was typically 1.3% from the measured one (91 crystals) and the entropy at 298 K 1.2% (62), with nine in ten within about 6 and 4%, but one soft polar mode was 30% too low."}, "notes": ["The force constants are from frozen waves at 4 distinct wavevectors, on a superlattice that is at least 10 Å across.", "The LO–TO splitting is from Born charges and ε∞ found by perturbation theory with r²SCAN.", "The optical frequencies at Γ are without the shift of the longitudinal modes.", "The sums over the modes are given whether or not the crystal survives to each temperature, and leave out anharmonicity and thermal expansion.", "An instability between the calculated wavevectors could be missed, as could a weak one to a uniform strain.", "The Debye temperature is that of a Debye spectrum with the same mean frequency, and can lie far from the usual one, which rests on the sound waves.", "The dispersion's lines are in the reciprocal axes of the conventional cell, and run from Γ up to the wave that doubles the primitive cell. A point with * is interpolated, which is least sure for the lowest branches, and can make a real mode imaginary. At ζ = 0 the longitudinal modes have their shift for that direction.", "Wavevectors q are in the reciprocal axes of the conventional cell.", "The remaining notes are on the crystal's structure and ground state.", "The gap of a halide in r²SCAN is typically 25 to 35% too narrow, by our tests."], "structure": {"origin_choice": 2, "cell": {"a": 5.171, "c": 11.841}, "sites": [["Li", "8c", 0, 0, 0], ["B", "4b", 0, 0.25, 0.375], ["F", "4a", 0, 0.75, 0.125], ["F", "16h", 0, 0.0275, 0.3079]], "relaxed_in": "r²SCAN", "starting_structure": "a calculated one from the Materials Project"}, "values": {"has_imaginary_modes": false, "highest_frequency_cm-1": 1184, "optical_frequencies_at_gamma_cm-1": [37, 37, 66, 66, 115, 124, 167, 167, 177, 206, 206, 232, 232, 235, 240, 242, 242, 254, 303, 303, 331, 331, 338, 338, 338, 352, 374, 396, 439, 480, 525, 530, 541, 541, 545, 545, 557, 798, 799, 1049, 1049, 1057, 1082, 1082, 1106], "highest_longitudinal_frequency_at_gamma_cm-1": 1183, "frequencies_at_zone_boundary_cm-1": {"q = (0, 0, 1)": [33, 33, 52, 52, 110, 110, 118, 118, 133, 133, 153, 153, 191, 191, 242, 242, 245, 245, 246, 246, 274, 274, 318, 318, 329, 329, 343, 343, 386, 386, 465, 465, 520, 520, 524, 524, 537, 537, 548, 548, 799, 799, 1043, 1043, 1089, 1089, 1132, 1132], "q = (1/2, 0, 1/2)": [42, 44, 86, 96, 103, 110, 115, 117, 135, 144, 156, 172, 193, 214, 219, 220, 229, 239, 249, 275, 292, 296, 318, 322, 334, 340, 351, 363, 385, 392, 394, 445, 474, 515, 519, 537, 540, 545, 548, 566, 796, 799, 1059, 1061, 1066, 1068, 1097, 1179], "q = (1/2, 1/2, 0)": [80, 80, 98, 98, 113, 113, 124, 124, 147, 147, 156, 156, 212, 212, 214, 214, 243, 243, 287, 287, 314, 314, 329, 329, 341, 341, 361, 361, 374, 374, 410, 410, 467, 467, 516, 516, 546, 546, 547, 547, 796, 796, 1046, 1046, 1108, 1108, 1114, 1114]}, "dispersion_cm-1": {"(ζ, 0, 0)": {"ζ = 0": [0, 0, 0, 37, 37, 66, 66, 115, 124, 167, 167, 177, 206, 208, 232, 232, 235, 240, 242, 242, 254, 303, 303, 331, 331, 337, 338, 352, 374, 396, 439, 480, 512, 525, 530, 541, 541, 545, 545, 557, 798, 799, 1049, 1049, 1057, 1082, 1106, 1183], "ζ = 1/2*": [43, 43, 88, 90, 102, 108, 115, 131, 136, 139, 156, 173, 188, 210, 215, 221, 237, 239, 250, 272, 291, 296, 318, 331, 336, 336, 341, 368, 385, 391, 394, 440, 483, 514, 523, 535, 537, 546, 556, 556, 796, 799, 1051, 1061, 1068, 1077, 1097, 1176], "ζ = 1": [33, 33, 52, 52, 110, 110, 118, 118, 133, 133, 153, 153, 191, 191, 242, 242, 245, 245, 246, 246, 274, 274, 318, 318, 329, 329, 343, 343, 386, 386, 465, 465, 520, 520, 524, 524, 537, 537, 548, 548, 799, 799, 1043, 1043, 1089, 1089, 1132, 1132]}, "(ζ, ζ, 0)": {"ζ = 0": [0, 0, 0, 37, 37, 66, 66, 115, 124, 167, 167, 177, 206, 208, 232, 232, 235, 240, 242, 242, 254, 303, 303, 331, 331, 337, 338, 352, 374, 396, 439, 480, 512, 525, 530, 541, 541, 545, 545, 557, 798, 799, 1049, 1049, 1057, 1082, 1106, 1183], "ζ = 1/4*": [63, 74, 77, 77, 84, 87, 94, 120, 135, 152, 153, 176, 199, 211, 216, 220, 241, 242, 261, 262, 277, 310, 331, 332, 334, 337, 350, 354, 384, 390, 394, 461, 478, 516, 521, 526, 543, 543, 549, 551, 796, 799, 1038, 1070, 1080, 1084, 1100, 1163], "ζ = 1/2": [80, 80, 98, 98, 113, 113, 124, 124, 147, 147, 156, 156, 212, 212, 214, 214, 243, 243, 287, 287, 314, 314, 329, 329, 341, 341, 361, 361, 374, 374, 410, 410, 467, 467, 516, 516, 546, 546, 547, 547, 796, 796, 1046, 1046, 1108, 1108, 1114, 1114]}, "(0, 0, ζ)": {"ζ = 0": [0, 0, 0, 37, 37, 66, 66, 115, 124, 167, 167, 177, 206, 206, 232, 232, 240, 242, 242, 254, 264, 303, 303, 331, 331, 337, 337, 338, 374, 396, 439, 453, 520, 525, 530, 541, 541, 545, 545, 557, 798, 799, 1049, 1049, 1082, 1082, 1106, 1155], "ζ = 1/2*": [35, 35, 43, 43, 76, 76, 84, 128, 132, 148, 148, 171, 203, 203, 232, 232, 241, 246, 246, 251, 264, 303, 309, 309, 335, 335, 340, 343, 377, 393, 449, 461, 516, 524, 527, 539, 539, 545, 546, 546, 799, 799, 1046, 1046, 1086, 1086, 1114, 1149], "ζ = 1": [33, 33, 52, 52, 110, 110, 118, 118, 133, 133, 153, 153, 191, 191, 242, 242, 245, 245, 246, 246, 274, 274, 318, 318, 329, 329, 343, 343, 386, 386, 465, 465, 520, 520, 524, 524, 537, 537, 548, 548, 799, 799, 1043, 1043, 1089, 1089, 1132, 1132]}}, "density_of_states": {"bin_width_cm-1": 100, "percent_of_modes": [11, 16, 17, 20, 5, 14, 0, 4, 0, 0, 9, 3]}, "mean_frequency_cm-1": 412, "mean_frequency_by_element_cm-1": {"Li": 340, "B": 920, "F": 339}, "debye_temperature_of_the_mean_frequency_K": 790, "widest_gap_cm-1": 238, "branch_groups": [{"branches": 40, "range_cm-1": [0, 566], "kinetic_energy_percent": {"F": 67, "Li": 30}}, {"branches": 2, "range_cm-1": [795, 799], "kinetic_energy_percent": {"F": 100}}, {"branches": 6, "range_cm-1": [1037, 1184], "kinetic_energy_percent": {"B": 79, "F": 20}}], "zero_point_energy_meV_per_atom": 76.6, "vibrational_free_energy_meV_per_atom": {"50 K": 76, "100 K": 74, "200 K": 65, "298 K": 48, "600 K": -38, "1000 K": -206}, "vibrational_entropy_J_per_K_mol_atoms": {"50 K": 1.7, "100 K": 5.5, "200 K": 13.3, "298 K": 19.8, "600 K": 34.0, "1000 K": 45.9}, "isochoric_heat_capacity_J_per_K_mol_atoms": {"50 K": 3.3, "100 K": 8.0, "200 K": 14.5, "298 K": 18.0, "600 K": 22.4, "1000 K": 23.9}, "isochoric_specific_heat_at_298_K_J_per_g_K": 1.2, "mean_on_site_force_constant_N_per_m": {"Li": 53, "B": 611, "F": 203}, "rms_displacement_along_one_axis_at_298_K_Å": {"Li": 0.13, "B": 0.103, "F": 0.147}, "rms_displacement_along_one_axis_at_0_K_Å": {"Li": 0.09, "B": 0.056, "F": 0.07}, "rms_displacement_by_axis_at_298_K_Å": {"Li": {"c": 0.137, "perpendicular to c": 0.126}, "B": {"c": 0.099, "perpendicular to c": 0.105}, "F": {"c": 0.156, "perpendicular to c": 0.142}}}, "ground_state": {"method": "r²SCAN", "program": "dft", "energy_above_hull_meV_per_atom": 29, "magnetic_order": "none"}, "notes_on_the_results": {"notes": ["The zone's boundary is listed only where a wave doubles the cell. The softest mode there has 98% of its kinetic energy on F. F moves furthest."]}, "run_times": {"this_property": ["r²SCAN single point, 13 runs (16 atoms, 72 k-points): 7 to 15 s each on 4 vCPUs (AMD EPYC), summing to 2.8 min.", "r²SCAN single point, 27 runs (32 atoms, 36 k-points): 7 to 12 s each on 16 vCPUs (AMD EPYC), summing to 4.0 min.", "r²SCAN DFPT permittivity and Born charges with their ground state (16 atoms, 75 k-points, further k-points of its own for the field's response): 8 s on 16 vCPUs (AMD EPYC).", "phonopy, phonon spectrum and thermal properties from given force constants (16 atoms): 6 s on 4 vCPUs (AMD EPYC).", "phonopy, phonon density of states from given force constants (16 atoms): 4 s on 4 vCPUs (AMD EPYC).", "phonopy, phonon dispersion from given force constants (16 atoms): 2 s on 4 vCPUs (AMD EPYC).", "Together these used 78 vCPU-minutes."]}}